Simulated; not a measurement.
{"formula": "CaZrF6", "space_group": "Cmme", "property": "spin–orbit splittings at the band edges", "method": {"name": "r²SCAN with spin–orbit coupling", "program": "dft", "known_error": "In our tests on 11 semiconductors with no atom heavier than tellurium, r²SCAN's split-off energies were typically 5% under the measured ones (in Carrier and Wei, arXiv:cond-mat/0403409), while its gaps are usually too narrow, and its spin splittings have had only one test against measurement (Sakano et al., arXiv:1205.3005)."}, "notes": ["The bands, and so the gap, were made self-consistent with spin–orbit coupling, with no atom moved.", "The crystal has an inversion, which with time reversal keeps every level twofold, so no band's spins are split.", "Coordinates of k are in the reciprocal axes of the conventional cell.", "The remaining notes are on the crystal's structure and ground state.", "The gap of a halide in r²SCAN is typically 25 to 35% too narrow, by our tests."], "caution": "The crystal's structure or ground state is in some doubt; see the notes after the results.", "values": {"r²SCAN_gap_without_the_coupling_eV": 7.1, "r²SCAN_gap_with_the_coupling_eV": 7.09, "valence_top_at": "zone-boundary point k = (0, 1, 0)", "conduction_bottom_at": "zone-boundary point k = (0, 1, 0)", "valence_spin_splitting_meV": 0, "valence_spin_splitting_coefficient_α_eV_Å": 0, "conduction_spin_splitting_meV": 0, "conduction_spin_splitting_coefficient_α_eV_Å": 0}, "structure": {"cell": {"a": 7.502, "b": 10.551, "c": 5.171}, "sites": [["Ca", "4g", 0, 0.25, 0.4692], ["Zr", "4a", 0.25, 0, 0], ["F", "8m", 0, 0.0845, 0.1594], ["F", "16o", 0.1818, 0.1289, 0.7291]], "relaxed_in": "r²SCAN", "starting_structure": "a calculated one from the Open Quantum Materials Database"}, "ground_state": {"method": "r²SCAN", "program": "dft", "energy_above_hull_meV_per_atom": 18, "magnetic_order": "none"}, "notes_on_the_results": {"notes": ["Without the coupling, neither edge is a threefold level that lies clear of the other bands, so no split-off energy is given.", "The remaining notes are on the crystal's structure and ground state.", "The crystal lies 18 meV per atom above another structure of this formula, one from our own calculations in space group P2_1/m."]}, "run_times": {"this_property": ["r²SCAN+SOC single point with band energies (16 atoms, 54 k-points, with a search for the band edges over many further k-points): 12 s on 16 vCPUs (AMD EPYC)."]}}